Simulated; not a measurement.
{"formula": "IrF4", "space_group": "P2_12_12_1", "property": "relaxed structure and formation energy", "method": {"name": "r²SCAN", "program": "Our DFT code, and our DFT code for spin–orbit coupling, in r²SCAN's locally collinear form", "known_error": "On oxides and halides in our tests, it missed measured formation enthalpies by 0.07 eV per atom and volumes by 1% on average. Its competing phases and elements may have used any of our builds. Put on one zero, their energies agreed within 0.13 meV per atom in nine of ten, but about one magnetic run in fifty ended in another state."}, "notes": ["The values with spin–orbit coupling rest on a further run, with no atom moved and the spins started along c. All the others leave it out. In our tests on six compounds, our DFT code and VASP differed by 0.01 eV per atom on average in the coupling's effect on the formation energy.", "The hull is built from a list of measured and predicted phases of these elements, in the same method. Most of those were relaxed by a learned potential and then loosely by DFT, which in a few left the potential's cell as it was.", "In our tests the cohesive energies of 22 transition metals missed by 0.4 eV per atom on average, and a compound carries its elements' errors in proportion.", "A label such as F1 counts that element's sites, in the structure's order.", "The formation energy is relative to fcc Ir and F₂ molecules.", "The magnetic orders were compared without spin–orbit coupling, which is strong on Ir, and can change which is lowest.", "r²SCAN can choose the wrong magnetic order, or give one to a crystal that really has none."], "caution": "Some of these results are doubtful; see the notes after them.", "structure": {"cell": {"a": 4.98, "b": 5.502, "c": 9.152}, "sites": [["Ir", "4a", 0.1624, 0.1284, 0.1216], ["F", "4a", 0.0319, 0.8622, 0.7376], ["F", "4a", 0.0278, 0.8362, 0.2305], ["F", "4a", 0.1804, 0.0844, 0.49], ["F", "4a", 0.1784, 0.6104, 0.4982]], "relaxed_in": "r²SCAN", "before_relaxation": {"source": "a calculated one from the Open Quantum Materials Database", "space_group": "P2_12_12_1", "cell": {"a": 4.983, "b": 5.111, "c": 8.882}, "sites": [["Ir", "4a", 0.1669, 0.124, 0.1199], ["F", "4a", 0.0273, 0.8512, 0.7427], ["F", "4a", 0.0547, 0.8009, 0.2254], ["F", "4a", 0.1549, 0.0847, 0.4785], ["F", "4a", 0.1762, 0.584, 0.4996]]}}, "values": {"formation_energy_eV_per_atom": -1.562, "energy_above_hull_meV_per_atom": 19, "cohesive_energy_eV_per_atom": 3.69, "band_gap_eV": 0.63, "gap_is_direct": true, "least_direct_gap_eV": 0.63, "density_g_per_cm3": 7.1, "volume_Å3_per_atom": 12.54, "magnetic_order": "ferromagnetic", "kind_of_order_is_decided_in_this_method": true, "net_moment_μB_per_formula_unit": 1.0, "formation_energy_with_spin_orbit_eV_per_atom": -1.601, "band_gap_with_spin_orbit_eV": 0.59, "dimensions_of_bonding": 3, "is_polar": false, "nearest_neighbours_Å": {"Ir–F": 1.85}, "neighbours": {"Ir": "6 F at 1.85 to 2.02 Å [IrF₆ octahedron, angles 85 to 99°]", "F1": "1 Ir at 1.86 Å", "F2": "2 Ir at 2.01 Å (161° apart)", "F3": "1 Ir at 1.85 Å", "F4": "2 Ir at 1.99 and 2.02 Å (127° apart)"}, "shortest_distances_of_other_pairs_Å": {"Ir–Ir": 3.6}, "lowest_mixture_of_other_formulas": [{"formula": "IrF3", "space_group": "R-3c", "share_of_atoms": 0.533, "formation_energy_eV_per_atom": -1.534, "structure_is_from": "the Materials Project"}, {"formula": "IrF6", "space_group": "Pnma", "share_of_atoms": 0.467, "formation_energy_eV_per_atom": -1.634, "structure_is_from": "the Materials Project"}], "energy_above_that_mixture_meV_per_atom": 19}, "notes_on_the_results": {"notes": ["DFT reaches this structure both by itself and after a learned potential has taken the relaxation's first steps. No distortion of lower symmetry was looked for, except any that an order of spins or orbitals brings, so the crystal may be unstable against one.", "Through its 6 F, Ir shares corners with 4 Ir (Ir–F–Ir 127 to 161°).", "Another structure of this formula, one from the Materials Project in space group Fdd2, lies 19 meV per atom below the crystal. That structure has a formation energy of −1.581 eV per atom and 12.8 Å³ per atom, and is listed with 10 atoms in its primitive cell. On its own mesh of k-points, that structure's gap is 0.4 eV in r²SCAN (a full calculation may find another magnetic order, and a gap that differs by about 1 eV). The Materials Project or the COD lists a sample in that space group.", "The band gap is direct, at a point near k = (0.33, 0, 0). Both edges of the gap belong to the minority spin. Here k is in the reciprocal axes of the conventional cell.", "Without a U, the gap in r²SCAN of a compound with moments on an open d shell can be several times too narrow.", "The two runs' gaps are 0.61 eV with the coupling and 0.65 eV without it, and the gap that is given adds that change to the ground state's own. With the coupling, single spins ended up to 24° from their starting order and axis, so its changes include that.", "With spin–orbit coupling, Ir's spin density can point many ways within each atom, and r²SCAN has no unique form for that. The run with it takes the locally collinear form, which follows the spin's direction at each point. The gap and Ir's spin can depend strongly on that choice, and on the code. The projected form, which is our DFT code's default and takes only the spin along one axis, tends to give narrower gaps, and the multicollinear form wider ones. None is known to be the most accurate. We haven't tested this form's energies or densities of states against another code."]}, "run_times": {"relaxation_and_ground_state": ["The learned potential PET-MAD, first guess at the structure, which DFT may not use (20 atoms): 14 s on 4 vCPUs (AMD EPYC).", "Our DFT code, r²SCAN single point, 6 runs (20 atoms): from 16 s (72 k-points, light settings) to 29 s (90 k-points, spin-polarised, light settings) on 4 vCPUs (AMD EPYC), summing to 2.3 min.", "Our DFT code, r²SCAN single point, 23 runs (spin-polarised): from 10 s (20 atoms, 72 k-points, light settings) to 41 s (40 atoms, 80 k-points) on 16 vCPUs (AMD EPYC), summing to 6.8 min.", "Our DFT code, r²SCAN relaxation, 5 runs (20 atoms, spin-polarised): from 6 s (36 k-points, 2 steps) to 36 s (90 k-points, 9 steps) on 16 vCPUs (AMD EPYC), summing to 1.8 min.", "Our DFT code, r²SCAN single point with band energies, 2 runs (20 atoms, 160 k-points, spin-polarised): 13 s (bands at 23 k-points) and 47 s (bands at 122 k-points) on 16 vCPUs (AMD EPYC).", "Our DFT code, r²SCAN single point with band energies (20 atoms, 48 k-points, bands at 19 k-points, spin-polarised): 56 s on 16 vCPUs (Intel Xeon).", "Our DFT code, r²SCAN+SOC single point with band energies (20 atoms, 48 k-points, bands at 19 k-points, with a search for the band edges over many further k-points): 4.8 min on 16 vCPUs (Intel Xeon).", "Together these used 4.2 vCPU-hours."]}}